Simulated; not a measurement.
{"material": "amorphous Zr₅₄Y₃₂Hf₁₄ oxide", "family": "amorphous high-κ oxides", "design": {"base": "Zr", "second": "Hf", "second_percent": 14, "third": "Y", "third_percent": 32, "fourth": null, "fourth_percent": 0, "nitrogen": 0}, "nominal_atomic_percent": {"Hf": 4.93, "O": 64.79, "Y": 11.27, "Zr": 19.01}, "method": "One cell of this glass, which learned potentials quenched from the melt and DFT then relaxed. One cell's values scatter about the glass's. Springs kept the hot anions from pairing. So fast a quench leaves more disorder than a real glass has, and the composition may really crystallise or unmix. VASP then calculated the cells in r²SCAN+rVV10 at one k-point, without spin. A cell counts as relaxed if no force is over 0.15 eV/Å. A learned potential proposes how the ions follow a strain or a field, and directions in which it slides are pinned. That can leave one cell's modulus a fifth too high. The moduli are Voigt's averages, an upper bound. Neighbours are counted within 1.32 times the cation's usual distance to its three nearest anions, and their means are over the cations. The mean bond length averages each kind of bond's median. The formation energy is from the elements' crystals and molecules, whose runs had their own cutoff and k-meshes, with no correction. The electrons' responses are plain r²SCAN's. The spectrum is of independent electrons on a finer mesh, with the empty bands raised by HSE06's shift. Tauc's line is fitted where α is 30,000 to 200,000 per cm, and no gap is given where it ends well below the cells' lowest transitions. The index is at 633 nm, from ε∞ in a finite field, with that spectrum's dispersion.", "check_against_measurements": {"summary": "Against measurements on dense films and bulk glasses of oxides and oxynitrides, this method's mean error, and its root-mean-square error in a change, were: density 1% low and 5% (45 cases); Young's modulus 18% low and 21% (29 cases); index 1% high and 3% (34 cases); dielectric constant κ 3% low and 37% (76 cases); Tauc gap 13% low and 23% (31 cases, and 1 with no value). Over amorphous materials of all sorts, they were 1% high and 2% for 50 bond lengths, and 1% high and 13% for 53 coordination numbers. No formation energy or thermal conductivity was compared.", "properties": {"density": {"bar": "met", "least_change_taken_as_resolved": "12%"}, "Young's modulus": {"bar": "missed, with an error in a change of 21% (23% among films), against a bar of 11% and 64% for predicting no change", "least_change_taken_as_resolved": "26%"}, "refractive index": {"bar": "missed, with an error in a change of 4.1% among films, against a bar of 3.5% and 19% for predicting no change", "least_change_taken_as_resolved": "7%"}, "dielectric constant κ": {"bar": "missed, with an error in a change of 37% (45% among films), against a bar of 15% and 90% for predicting no change", "least_change_taken_as_resolved": "57%"}, "Tauc gap": {"bar": "missed, with an error in a change of 23%, against a bar of 9% and 39% for predicting no change", "least_change_taken_as_resolved": "26%"}, "mean bond length": {"bar": "missed, with an error in a change of 2.7% among films, against a bar of 2% and 22% for predicting no change", "least_change_taken_as_resolved": "4%"}, "mean coordination number": {"bar": "missed, with an error in a change of 13% (15% among films), against a bar of 10% and 69% for predicting no change", "least_change_taken_as_resolved": "17%"}}}, "known_limit": "In the comparison with measurements, five of nine films with much La or Zr had a calculated κ of 1.6 to 1.8 times the measured one, though two of LaLuO₃ had a third too little. So a rise in κ that comes from adding either may not be real.", "atoms_in_the_cell": {"Hf": 5, "O": 66, "Y": 12, "Zr": 19}, "density_g_per_cm3": 6.021, "youngs_modulus_gpa": 139.096, "mean_coordination": 6.5, "mean_bond_length_angstrom": 2.195, "formation_energy_ev_per_atom": -3.761, "bulk_modulus_gpa": 122.976, "shear_modulus_gpa": 53.03, "failures": [], "structure_from_the_learned_potential": {"cubic_cell_side_angstrom": 10.95, "positions_angstrom": {"Hf": [[9.414, 4.827, 1.956], [5.67, 9.221, 3.344], [2.597, 9.399, 1.086], [7.125, 0.77, 8.835], [7.607, 5.673, 10.029]], "O": [[9.517, 2.764, 2.808], [3.526, 5.984, 9.057], [2.992, 4.85, 0.621], [5.07, 4.543, 7.499], [1.701, 9.251, 7.772], [10.921, 1.964, 5.779], [3.237, 2.883, 8.919], [10.051, 9.807, 7.032], [6.682, 10.878, 3.806], [3.109, 5.282, 3.4], [1.899, 2.415, 0.781], [9.99, 4.899, 3.948], [3.956, 2.211, 3.686], [4.764, 8.99, 5.204], [10.221, 8.812, 4.679], [1.25, 8.738, 10.605], [6.745, 2.083, 2.428], [1.309, 4.334, 5.803], [9.156, 4.268, 6.194], [5.223, 4.456, 1.935], [7.257, 6.793, 8.302], [5.881, 4.595, 10.177], [0.349, 3.606, 9.056], [8.717, 4.572, 8.783], [3.766, 9.46, 2.699], [5.05, 0.961, 6.066], [7.64, 8.452, 3.55], [6.375, 7.108, 0.095], [9.779, 1.072, 0.623], [3.525, 3.288, 6.086], [7.575, 5.693, 2.737], [1.337, 8.228, 2.325], [10.58, 3.547, 0.705], [7.205, 1.428, 10.681], [2.289, 0.978, 6.631], [7.223, 9.708, 9.053], [1.532, 6.612, 7.489], [7.994, 1.536, 5.306], [9.048, 6.35, 0.324], [1.31, 0.811, 3.717], [3.974, 6.451, 5.817], [4.383, 2.281, 0.663], [0.519, 5.557, 1.671], [5.193, 7.218, 3.106], [1.24, 0.653, 9.537], [6.773, 2.48, 7.848], [1.403, 3.237, 3.2], [3.745, 10.537, 10.884], [9.675, 7.027, 2.509], [6.874, 6.207, 5.409], [9.227, 0.907, 8.76], [1.885, 9.373, 5.078], [1.12, 6.897, 4.84], [7.468, 8.899, 6.37], [9.757, 0.089, 3.246], [4.974, 0.704, 8.83], [9.802, 7.062, 6.8], [8.06, 4.02, 0.478], [6.548, 9.518, 1.365], [9.369, 9.105, 1.054], [6.329, 3.701, 4.873], [4.281, 8.61, 8.279], [0.85, 6.293, 10.099], [9.852, 8.347, 9.572], [3.66, 7.834, 0.016], [1.018, 10.699, 1.428]], "Y": [[10.565, 10.328, 10.44], [3.573, 10.19, 6.66], [8.517, 10.271, 5.057], [10.681, 5.068, 7.518], [8.025, 0.342, 1.807], [7.178, 4.536, 6.977], [0.312, 0.651, 7.546], [3.125, 7.639, 4.061], [5.402, 9.209, 10.227], [5.717, 7.598, 6.734], [8.904, 6.859, 4.615], [9.386, 2.756, 10.022]], "Zr": [[0.541, 9.887, 3.467], [5.854, 5.41, 3.726], [6.242, 3.03, 0.766], [4.486, 5.905, 10.855], [4.705, 2.432, 7.558], [2.021, 2.301, 5.114], [3.18, 5.123, 6.991], [8.671, 8.447, 8.021], [3.031, 1.407, 10.22], [7.898, 7.801, 1.615], [10.876, 7.402, 0.73], [0.563, 8.272, 6.331], [5.911, 1.786, 4.412], [2.339, 7.732, 9.077], [9.404, 2.834, 4.849], [1.185, 4.41, 10.739], [1.099, 5.226, 3.818], [0.25, 1.728, 2.03], [3.337, 3.397, 2.171]]}}, "structure_relaxed_by_dft": {"cubic_cell_side_angstrom": 10.941, "positions_angstrom": {"Hf": [[9.4, 4.816, 1.957], [5.664, 9.21, 3.343], [2.599, 9.39, 1.082], [7.116, 0.77, 8.801], [7.597, 5.66, 10.031]], "O": [[9.5, 2.764, 2.804], [3.523, 5.98, 9.042], [2.992, 4.84, 0.615], [5.067, 4.547, 7.487], [1.676, 9.261, 7.782], [10.914, 1.971, 5.785], [3.229, 2.911, 8.907], [10.031, 9.801, 7.02], [6.687, 10.866, 3.798], [3.109, 5.271, 3.394], [1.891, 2.418, 0.777], [9.986, 4.892, 3.948], [3.954, 2.205, 3.679], [4.758, 8.981, 5.2], [10.21, 8.802, 4.667], [1.245, 8.736, 10.6], [6.742, 2.068, 2.42], [1.317, 4.34, 5.803], [9.15, 4.276, 6.185], [5.226, 4.448, 1.934], [7.25, 6.782, 8.3], [5.875, 4.577, 10.161], [0.346, 3.587, 9.04], [8.713, 4.568, 8.777], [3.762, 9.454, 2.698], [5.049, 0.953, 6.055], [7.631, 8.438, 3.551], [6.382, 7.099, 0.089], [9.768, 1.067, 0.619], [3.544, 3.3, 6.052], [7.571, 5.694, 2.735], [1.347, 8.213, 2.326], [10.562, 3.538, 0.7], [7.2, 1.432, 10.649], [2.309, 1.003, 6.649], [7.204, 9.699, 9.028], [1.524, 6.616, 7.478], [7.989, 1.527, 5.318], [9.048, 6.334, 0.329], [1.313, 0.809, 3.725], [3.975, 6.443, 5.798], [4.374, 2.276, 0.661], [0.527, 5.541, 1.67], [5.188, 7.21, 3.098], [1.241, 0.656, 9.544], [6.762, 2.481, 7.828], [1.402, 3.238, 3.196], [3.752, 10.536, 10.889], [9.678, 7.012, 2.514], [6.86, 6.207, 5.406], [9.216, 0.891, 8.75], [1.886, 9.373, 5.082], [1.118, 6.894, 4.84], [7.456, 8.897, 6.364], [9.758, 0.106, 3.246], [4.951, 0.711, 8.819], [9.786, 7.054, 6.797], [8.046, 4.02, 0.482], [6.543, 9.502, 1.364], [9.379, 9.095, 1.073], [6.359, 3.694, 4.856], [4.263, 8.6, 8.276], [0.852, 6.283, 10.084], [9.832, 8.334, 9.571], [3.659, 7.832, 0.028], [1.022, 10.694, 1.435]], "Y": [[10.55, 10.311, 10.431], [3.575, 10.188, 6.666], [8.516, 10.266, 5.064], [10.672, 5.062, 7.517], [8.024, 0.33, 1.806], [7.173, 4.54, 6.976], [0.322, 0.649, 7.55], [3.123, 7.639, 4.056], [5.405, 9.205, 10.231], [5.705, 7.592, 6.737], [8.893, 6.848, 4.617], [9.368, 2.743, 10.011]], "Zr": [[0.545, 9.878, 3.458], [5.837, 5.402, 3.727], [6.234, 3.018, 0.762], [4.481, 5.896, 10.836], [4.686, 2.443, 7.541], [2.019, 2.299, 5.108], [3.169, 5.122, 6.981], [8.657, 8.433, 8.011], [3.045, 1.408, 10.2], [7.893, 7.783, 1.621], [10.871, 7.385, 0.74], [0.557, 8.271, 6.323], [5.914, 1.781, 4.401], [2.324, 7.734, 9.068], [9.39, 2.836, 4.849], [1.185, 4.394, 10.725], [1.094, 5.228, 3.811], [0.248, 1.724, 2.03], [3.328, 3.395, 2.169]]}}, "run_times": ["melt and quench on the learned potential PET-MAD-S 1.6 (with VASP's single points, to correct its pressure), 6 runs (97 to 102 atoms): 4,408 to 6,354 s each on 4 vCPUs (Intel Xeon).", "r²SCAN+rVV10 relaxation in VASP, 6 runs (97 to 102 atoms): 317 to 884 s each on 16 vCPUs (AMD EPYC, Intel Xeon).", "r²SCAN response to a field in VASP, 4 runs (97 to 102 atoms): 1,753 to 2,765 s each on 16 vCPUs (AMD EPYC).", "r²SCAN+rVV10 force constants in VASP, 4 runs (97 to 102 atoms): 648 to 964 s each on 16 vCPUs (AMD EPYC).", "r²SCAN+rVV10 elastic constants in VASP, 6 runs (97 to 102 atoms): 787 to 1,840 s each on 16 vCPUs (AMD EPYC).", "HSE06 levels in VASP, 4 runs (97 to 102 atoms): 309 to 477 s each on 16 vCPUs (AMD EPYC).", "r²SCAN optical spectrum in VASP, 4 runs (97 to 102 atoms): 639 to 1,169 s each on 16 vCPUs (AMD EPYC, Intel Xeon)."]}